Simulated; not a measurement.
{"formula": "IrAuZn", "space_group": "P4/nmm", "property": "relaxed structure and formation energy", "method": {"name": "r²SCAN", "program": "dft", "known_error": "On alloys and other crystals with few anions or none in our tests, it missed measured formation enthalpies by 0.05 eV per atom and volumes by 1.5% on average. Its competing phases and elements may have used any of our builds. Put on one zero, their energies agreed within 0.13 meV per atom in nine of ten, but about one magnetic run in fifty ended in another state."}, "notes": ["A learned potential took the relaxation's first steps, and DFT finished it. No distortion of lower symmetry was looked for, except any that an order of spins or orbitals brings, so the crystal may be unstable against one.", "The values with spin–orbit coupling rest on a further run, with no atom moved. All the others leave it out.", "The hull is built from a list of measured and predicted phases of these elements, in the same method. Most of those were relaxed by a learned potential and then loosely by DFT, which in a few left the potential's cell as it was.", "In our tests the cohesive energies of 22 transition metals missed by 0.4 eV per atom on average, and a compound carries its elements' errors in proportion.", "The states at the Fermi level are averaged over about 0.1 eV.", "The formation energy is relative to fcc Ir, fcc Au and hcp Zn.", "Our list of phases has no other structure of this formula, so none was compared."], "structure": {"origin_choice": 2, "cell": {"a": 2.775, "c": 11.774}, "sites": [["Ir", "2c", 0.25, 0.25, 0.0769], ["Au", "2c", 0.25, 0.25, 0.3992], ["Zn", "2c", 0.25, 0.25, 0.768]], "relaxed_in": "r²SCAN", "before_relaxation": {"source": "a calculated one from the Alexandria database", "space_group": "P4/nmm", "origin_choice": 2, "cell": {"a": 2.799, "c": 11.949}, "sites": [["Ir", "2c", 0.25, 0.25, 0.0765], ["Au", "2c", 0.25, 0.25, 0.4001], ["Zn", "2c", 0.25, 0.25, 0.7678]]}}, "values": {"formation_energy_eV_per_atom": -0.147, "energy_above_hull_meV_per_atom": 26, "cohesive_energy_eV_per_atom": 4.15, "band_gap_eV": 0.0, "states_at_fermi_level_per_eV_per_atom": 0.61, "unenhanced_sommerfeld_coefficient_mJ_per_K2_per_mol_of_atoms": 1.44, "density_g_per_cm3": 16.65, "volume_Å3_per_atom": 15.11, "magnetic_order": "none", "formation_energy_with_spin_orbit_eV_per_atom": -0.152, "band_gap_with_spin_orbit_eV": 0.0, "states_at_fermi_level_with_spin_orbit_per_eV_per_atom": 0.57, "dimensions_of_bonding": 3, "is_polar": false, "nearest_neighbours_Å": {"Ir–Ir": 2.67, "Ir–Zn": 2.68, "Au–Au": 2.77}, "neighbours": {"Ir": "8 Ir (4 at 2.67 and 4 at 2.77 Å) and 4 Zn at 2.68 Å [cuboctahedron]", "Au": "8 Au (4 at 2.77 and 4 at 3.08 Å) and 4 Zn at 2.78 Å [cuboctahedron]", "Zn": "4 Ir at 2.68 Å, 4 Zn at 2.77 Å and 4 Au at 2.78 Å [cuboctahedron]"}, "shortest_distances_of_other_pairs_Å": {"Ir–Au": 3.79}, "lowest_mixture_of_other_formulas": [{"formula": "Au3Zn", "space_group": "Cmce", "share_of_atoms": 0.444, "formation_energy_eV_per_atom": -0.149, "structure_is_from": "the Materials Project"}, {"formula": "IrZn", "space_group": "C2/m", "share_of_atoms": 0.333, "formation_energy_eV_per_atom": -0.24, "structure_is_from": "OQMD"}, {"formula": "Ir3Zn", "space_group": "Imm2", "share_of_atoms": 0.222, "formation_energy_eV_per_atom": -0.122, "structure_is_from": "OQMD"}], "energy_above_that_mixture_meV_per_atom": 26}, "notes_on_the_results": {"notes": ["No lower state came from starting with parallel or opposed spins."]}, "run_times": {"relaxation_and_ground_state": ["The learned potential PET-MAD, first guess at the structure, which DFT may not use (6 atoms): 11 s on 4 vCPUs (AMD EPYC).", "r²SCAN single point, 11 runs: from 6 s (6 atoms, 324 k-points, light settings) to 24 s (12 atoms, 162 k-points, spin-polarised, light settings) on 4 vCPUs (AMD EPYC), summing to 2.2 min.", "r²SCAN single point (12 atoms, 200 k-points, spin-polarised, light settings): 13 s on 16 vCPUs (AMD EPYC).", "r²SCAN relaxation (6 atoms, 392 k-points, 5 steps): 13 s on 4 vCPUs (AMD EPYC).", "r²SCAN relaxation (6 atoms, 972 k-points, 5 steps): 9 s on 16 vCPUs (AMD EPYC).", "r²SCAN single point with band energies (6 atoms, 484 k-points, bands at 241 k-points): 13 s on 4 vCPUs (AMD EPYC).", "r²SCAN single point with density of states (6 atoms, 363 k-points, 2,904-point k-mesh for the density of states): 13 s on 4 vCPUs (AMD EPYC).", "r²SCAN+SOC single point with density of states (6 atoms, 363 k-points, 2,904-point k-mesh for the density of states): 19 s on 16 vCPUs (AMD EPYC).", "Together these used 23 vCPU-minutes."]}}